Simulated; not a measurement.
{"material": "amorphous Ge₁₉Se₄₄Te₃₇", "family": "infrared chalcogenide glasses", "design": {"base": "Se", "second": "Te", "second_percent": 37, "third": "Ge", "third_percent": 19, "fourth": null, "fourth_percent": 0}, "nominal_atomic_percent": {"Ge": 19.0, "Se": 44.0, "Te": 37.0}, "method": "One cell of this glass, which learned potentials quenched from the melt and DFT then relaxed. One cell's values scatter about the glass's. The melts were cooled under a load, which was chosen to bring six trial glasses near their measured densities. So fast a quench leaves more disorder than a real glass has, and the composition may really crystallise or unmix. VASP then calculated the cells in r²SCAN+rVV10 at one k-point, without spin. A cell counts as relaxed if no force is over 0.15 eV/Å. A learned potential proposes how the ions follow a strain or a field, and directions in which it slides are pinned. That can leave one cell's modulus a fifth too high. The moduli are Voigt's averages, an upper bound. Neighbours are counted within 0.4 Å of the sum of their covalent radii but not across four-membered rings, and their means are over the atoms. The mean bond length averages each kind of bond's median. The formation energy is from the elements' crystals and molecules, whose runs had their own cutoff and k-meshes, with no correction. The electrons' responses are plain r²SCAN's. The spectrum is of independent electrons on a finer mesh, with the empty bands raised by HSE06's shift. Tauc's line is fitted where α is 100,000 to 400,000 per cm. The index is at 1550 nm, from that spectrum alone. The index leaves out the defects' absorption, below the Tauc gap or under 0.25 eV in r²SCAN. A nearly gapless cell's index can be a fifth from the others'.", "check_against_measurements": {"summary": "Against measurements on chalcogenide films and glasses, this method's mean error, and its root-mean-square error in a change, were: density 3% low and 4% (32 cases, and 1 with no value); Young's modulus 14% low and 20% (32 cases); index 7% high and 11% (18 cases); dielectric constant κ 4% high and 24% (8 cases, and 2 with no value); Tauc gap 22% low and 29% (27 cases). Over amorphous materials of all sorts, they were 1% high and 2% for 50 bond lengths, and 1% high and 13% for 53 coordination numbers. Between like materials the Tauc gap did no better than predicting no change. There were too few cases to judge dielectric constant κ. No formation energy or thermal conductivity was compared.", "properties": {"density": {"bar": "met", "least_change_taken_as_resolved": "10%"}, "Young's modulus": {"bar": "missed, with an error in a change of 20%, against a bar of 13% and 44% for predicting no change", "least_change_taken_as_resolved": "22%"}, "refractive index": {"bar": "missed, with an error in a change of 11%, against a bar of 3.5% and 22% for predicting no change", "least_change_taken_as_resolved": "13%"}, "mean bond length": {"bar": "missed, with an error in a change of 2.7% among films, against a bar of 2% and 22% for predicting no change", "least_change_taken_as_resolved": "4%"}, "mean coordination number": {"bar": "missed, with an error in a change of 13% (15% among films), against a bar of 10% and 69% for predicting no change", "least_change_taken_as_resolved": "17%"}}, "failed": {"Tauc gap, between like materials": "an error in a change of 29%, against a bar of 9% and 24% for predicting no change"}}, "atoms_in_the_cell": {"Ge": 19, "Se": 44, "Te": 37}, "density_g_per_cm3": 4.807, "youngs_modulus_gpa": 16.327, "mean_coordination": 2.38, "mean_bond_length_angstrom": 2.509, "formation_energy_ev_per_atom": -0.069, "bulk_modulus_gpa": 12.643, "shear_modulus_gpa": 6.354, "failures": [], "structure_from_the_learned_potential": {"cubic_cell_side_angstrom": 14.833, "positions_angstrom": {"Ge": [[10.29, 1.549, 5.382], [5.434, 0.528, 10.258], [5.938, 8.095, 6.897], [7.528, 6.602, 9.162], [6.587, 3.344, 10.318], [8.017, 3.954, 4.231], [3.759, 12.857, 10.519], [5.904, 10.434, 1.963], [5.238, 5.284, 4.596], [10.248, 1.771, 14.503], [7.14, 11.267, 5.677], [11.08, 13.934, 11.018], [10.573, 12.888, 13.98], [5.416, 13.803, 3.478], [11.702, 4.858, 14.756], [10.394, 12.895, 6.485], [12.595, 13.77, 3.773], [12.711, 3.0, 11.828], [1.485, 5.972, 5.043]], "Se": [[6.89, 11.164, 14.768], [1.984, 12.303, 9.061], [14.687, 1.69, 12.067], [3.093, 4.252, 4.638], [14.443, 4.949, 9.204], [4.049, 11.285, 12.24], [8.877, 11.273, 7.313], [8.546, 1.681, 3.771], [12.444, 12.416, 7.642], [1.256, 7.376, 3.119], [7.27, 1.391, 11.468], [14.177, 12.594, 5.1], [9.424, 5.39, 14.243], [8.143, 7.666, 11.191], [6.521, 4.833, 2.616], [5.499, 4.956, 11.672], [8.252, 7.629, 7.151], [5.774, 13.223, 9.309], [12.055, 2.72, 0.835], [4.21, 11.825, 2.879], [9.72, 0.219, 7.244], [6.634, 4.194, 6.151], [12.637, 6.187, 1.656], [10.491, 3.662, 6.417], [10.612, 1.886, 12.137], [10.53, 12.668, 4.121], [6.747, 14.458, 1.632], [5.15, 6.797, 8.755], [8.472, 4.423, 9.418], [4.965, 7.61, 4.815], [4.6, 8.443, 1.545], [5.109, 2.327, 8.733], [3.489, 0.143, 11.583], [12.023, 7.588, 9.758], [12.419, 1.241, 4.338], [12.988, 5.172, 12.787], [6.83, 13.568, 5.369], [9.051, 12.939, 12.23], [10.116, 5.065, 4.525], [9.996, 14.553, 0.803], [13.166, 13.732, 1.453], [5.302, 10.395, 6.927], [11.216, 8.838, 6.223], [12.599, 13.466, 12.936]], "Te": [[11.271, 11.425, 9.707], [2.456, 0.352, 0.696], [2.899, 14.727, 6.618], [4.534, 9.344, 10.604], [5.652, 7.614, 14.197], [0.541, 3.905, 0.517], [12.484, 3.332, 9.253], [0.212, 12.699, 10.9], [1.813, 7.305, 7.298], [3.152, 4.81, 0.762], [0.229, 2.412, 6.245], [0.639, 12.654, 1.42], [10.735, 10.765, 0.712], [10.577, 7.544, 2.419], [13.499, 9.688, 10.107], [2.278, 6.266, 13.044], [11.714, 9.17, 13.538], [14.154, 8.431, 14.58], [7.919, 9.942, 3.587], [1.613, 3.579, 8.311], [8.092, 8.902, 14.72], [4.426, 2.346, 14.801], [0.801, 1.915, 2.362], [0.412, 9.496, 6.347], [1.86, 9.684, 4.016], [8.147, 3.275, 0.12], [12.467, 6.87, 7.374], [1.216, 9.879, 13.198], [1.475, 13.69, 4.166], [14.116, 0.338, 9.925], [3.023, 4.214, 11.455], [14.07, 4.66, 4.951], [1.398, 8.27, 10.942], [4.059, 1.014, 4.396], [7.277, 9.962, 10.589], [12.503, 8.759, 4.078], [5.304, 14.253, 14.355]]}}, "structure_relaxed_by_dft": {"cubic_cell_side_angstrom": 14.9, "positions_angstrom": {"Ge": [[10.272, 1.538, 5.43], [5.377, 0.528, 10.368], [6.113, 8.111, 7.071], [7.766, 6.535, 9.239], [6.633, 3.367, 10.503], [8.044, 3.927, 4.188], [3.848, 12.796, 10.701], [5.993, 10.344, 2.512], [5.352, 5.383, 4.711], [10.294, 1.816, 14.47], [7.323, 11.271, 5.976], [11.18, 14.184, 10.942], [10.539, 13.104, 13.9], [5.354, 13.681, 3.921], [11.907, 4.84, 14.694], [10.482, 13.023, 6.578], [12.482, 13.829, 3.736], [12.793, 3.02, 11.73], [1.528, 5.798, 5.025]], "Se": [[6.906, 11.453, 0.601], [1.981, 12.013, 9.457], [14.831, 1.809, 12.029], [3.296, 4.223, 4.693], [14.427, 4.862, 8.772], [4.395, 11.307, 12.464], [9.072, 11.388, 7.598], [8.512, 1.604, 3.805], [12.609, 12.533, 7.575], [1.047, 7.172, 3.13], [7.21, 1.359, 11.636], [14.02, 12.38, 4.811], [9.657, 5.414, 14.088], [8.513, 7.669, 11.193], [6.589, 5.026, 2.675], [5.592, 5.026, 11.825], [8.426, 7.563, 7.174], [5.761, 13.324, 9.346], [12.209, 2.662, 0.669], [4.247, 11.637, 3.522], [9.758, 0.279, 7.365], [6.762, 4.18, 6.179], [12.842, 6.175, 1.518], [10.563, 3.748, 6.306], [10.621, 2.011, 12.097], [10.355, 12.887, 4.181], [6.182, 14.61, 1.889], [5.377, 6.777, 8.923], [8.581, 4.308, 9.563], [4.9, 7.663, 5.099], [4.832, 8.312, 1.912], [5.097, 2.404, 8.919], [3.386, 0.063, 11.577], [12.138, 7.609, 9.29], [12.442, 1.168, 4.526], [13.142, 5.179, 12.681], [7.003, 13.579, 5.594], [9.116, 13.143, 12.066], [10.176, 4.971, 4.325], [9.761, 14.69, 0.656], [13.099, 14.061, 1.416], [5.466, 10.41, 7.199], [11.178, 9.051, 5.766], [12.593, 13.823, 12.985]], "Te": [[11.563, 11.609, 9.752], [2.32, 0.786, 0.484], [2.58, 14.565, 6.936], [4.903, 9.354, 10.84], [5.291, 8.226, 14.279], [0.651, 4.009, 0.61], [12.49, 3.23, 9.161], [0.237, 12.7, 11.236], [1.729, 7.139, 7.294], [3.284, 4.89, 0.704], [0.677, 1.753, 6.407], [0.525, 12.993, 1.388], [10.728, 10.909, 0.397], [10.774, 7.684, 1.955], [13.648, 9.596, 9.912], [2.177, 6.262, 12.919], [11.666, 9.605, 13.048], [13.963, 8.628, 14.206], [8.053, 9.745, 4.01], [1.676, 3.49, 8.377], [7.851, 9.252, 14.599], [4.467, 2.538, 14.794], [0.586, 2.566, 2.943], [0.501, 9.436, 6.318], [1.845, 9.448, 3.935], [8.367, 3.462, 0.18], [12.296, 6.979, 6.848], [1.271, 9.88, 13.117], [1.248, 13.657, 4.054], [14.377, 0.225, 10.044], [3.137, 4.213, 11.448], [14.285, 4.288, 4.842], [1.53, 8.291, 10.86], [3.849, 0.727, 4.685], [7.602, 9.913, 10.472], [12.365, 9.28, 3.568], [4.419, 13.866, 0.205]]}}, "run_times": ["melt and quench on a learned NEP in LAMMPS, and an anneal on PET-MAD-S 1.6, 6 runs (100 atoms): 1,339 to 1,713 s each on 4 vCPUs (AMD EPYC).", "r²SCAN+rVV10 relaxation in VASP, 6 runs (100 atoms): 998 to 3,661 s each on 16 vCPUs (AMD EPYC).", "r²SCAN response to a field in VASP, 2 runs (100 atoms): 1,193 to 3,209 s each on 16 vCPUs (AMD EPYC, Intel Xeon).", "r²SCAN+rVV10 force constants in VASP, 2 runs (100 atoms): 819 to 912 s each on 16 vCPUs (AMD EPYC).", "r²SCAN+rVV10 elastic constants in VASP, 6 runs (100 atoms): 1,019 to 1,653 s each on 16 vCPUs (AMD EPYC).", "HSE06 levels in VASP, 4 runs (100 atoms): 200 to 627 s each on 16 vCPUs (AMD EPYC, Intel Xeon).", "r²SCAN optical spectrum in VASP, 4 runs (100 atoms): 1,043 to 1,578 s each on 16 vCPUs (AMD EPYC).", "r²SCAN response to a field in VASP, with no result, 2 runs: 166 to 12,032 s each on 16 vCPUs (AMD EPYC)."]}